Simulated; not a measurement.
{"material": "amorphous In₈₈Si₆Sn₆ oxide", "nominal_atomic_percent": {"In": 34.38, "O": 60.94, "Si": 2.34, "Sn": 2.34}, "how_its_cells_were_made": "The learned potential PET-MAD-S 1.6 cooled 6 melts of about 99 atoms (starting temperature 2900 to 3600 K) at 74 to 190 K/ps, with its pressure corrected to DFT's, to 45% of their starting temperature, and then to 300 K in a few ps. VASP, in r²SCAN+rVV10 without spin, then relaxed each glass's atoms and volume at 0 K. Springs kept the hot anions from pairing. So fast a quench leaves more disorder than a real glass has, and the composition may really crystallise or unmix.", "cells": 6, "density": {"method": "The volume that VASP's r²SCAN+rVV10 gave after the learned potential's quench.", "known_error": "It was 4% from the measured density (root mean square) in 45 oxide glasses and dense films.", "g_per_cm3": 6.59}, "thermal_conductivity": {"method": "Calculated by the harmonic theory of Allen and Feldman, in r²SCAN+rVV10 without spin, by our plane-wave PAW DFT code. That relaxed each cell's atoms again at its volume, to 0.003 eV/Å, and found its force constants by perturbation theory, at 500 eV and Γ. They were interpolated to 4×4×4 wavevectors, with the long-ranged forces of the Born charges. A mode's diffusivity sums its couplings to the others by the heat flux, and we gave that sum's delta function a Gaussian's standard deviation of 1 to 1.1 meV, which is four spacings of the lower half of the modes. The modes have Bose–Einstein statistics, and the structure is frozen at every temperature. Anharmonicity, the long free paths of sound waves, any electrons' heat and a film's interfaces are left out.", "known_error": "It usually reads low, and it failed its check on films. For about 55 bulk oxide glasses at room temperature, it gave a median 0.8 of the measured value, and 0.65 to 1.1 for eight in ten. About a quarter of those were measured as diffusivities, which we multiplied by our own heat capacities. For 19 oxide and nitride films the median was 0.8 too, but that range was 0.5 to 1.6, and it predicted the changes between one laboratory's films no better than assuming none. In–Zn and In–Ga–Zn oxides read 0.45 to 0.75, and no oxide of Hf or Zr could be checked. Other temperatures are nearly unchecked, and the cold values can be much lower still, as Si₃N₄'s was at 100 K.", "numerical_tests": "In tests on three to fourteen oxide cells each, other k-points, a higher cutoff or HSE06 moved the value at 300 K by under 2%. Twice the atoms moved Al₂O₃'s by 2%, and SiO₂'s by −1 ± 8%. VASP's force constants, with our own sum, agreed within 3% in two cells.", "cautions": ["Some of these results are doubtful; see the notes after them."], "at_300_k_w_per_m_k": 0.76, "its_standard_error_over_the_cells": 0.01, "by_cell_at_300_k_w_per_m_k": {"1": 0.754, "2": 0.747, "3": 0.73, "4": 0.772, "5": 0.805, "6": 0.751}, "thermal_diffusivity_at_300_k_mm2_per_s": 0.312, "by_temperature_w_per_m_k": {"100 K": 0.435, "150 K": 0.567, "200 K": 0.657, "250 K": 0.718, "300 K": 0.76, "400 K": 0.809, "500 K": 0.836, "600 K": 0.852}, "notes_on_the_results": {"cautions": ["In cell 5, the Bragg reflections are near or over our limit for a glass, so there may be some crystalline order.", "In cell 5, some interpolated modes away from Γ are imaginary, and are left out."]}}, "minimum_thermal_conductivity": {"method": "Cahill and Pohl's formula, for comparison, with the speeds of sound from Voigt's averages of VASP's r²SCAN+rVV10 elastic constants. For those a learned potential proposed how the ions follow a strain.", "known_error": "For about 75 oxides and nitrides, the value at 300 K was a median 1.0 times the measured one, and 0.7 to 1.6 for eight in ten. Such cells' Young's moduli average about a fifth under the measured ones, so the speeds are probably a tenth low.", "longitudinal_and_transverse_speeds_km_per_s": [4.81, 2.43], "at_300_k_w_per_m_k": 0.87, "at_high_temperature_w_per_m_k": 0.96}, "thermodynamics": {"method": "Our harmonic sums over the same r²SCAN+rVV10 modes of our DFT code, at constant volume.", "known_error": "They weren't checked against measurements. They leave out anharmonicity, expansion, the glass transition and the configurational entropy.", "heat_capacity_j_per_g_k": {"100 K": 0.167, "150 K": 0.241, "200 K": 0.298, "250 K": 0.339, "300 K": 0.369, "400 K": 0.407, "500 K": 0.428, "600 K": 0.441}, "vibrational_entropy_at_300_k_j_per_k_and_mole_of_atoms": 21.8, "zero_point_energy_mev_per_atom": 63.4}, "vibrations": {"method": "Our sums over the same harmonic r²SCAN+rVV10 modes and Allen–Feldman diffusivities of our DFT code, with the cells pooled. A participation ratio is 1 where all atoms share a mode's energy equally.", "known_error": "They weren't checked against measurements. In four cells of various glasses, VASP's wavenumbers agreed within about 5 cm⁻¹ (root mean square). So small a cell describes the lowest band poorly, and overstates a localised mode's participation ratio.", "columns": ["per cent of the modes", "their mean diffusivity in mm²/s", "per cent of the conductivity at 300 K", "their mean participation ratio at Γ", "per cent of the infrared intensity at Γ, by the Born charges of every cell"], "by_wavenumber_per_cm": {"0 to 100": [11.7, 0.527, 25.0, 0.26, 1.4], "100 to 200": [21.8, 0.398, 34.3, 0.33, 7.5], "200 to 300": [15.0, 0.22, 12.1, 0.34, 13.2], "300 to 400": [13.2, 0.233, 10.0, 0.27, 25.4], "400 to 500": [13.6, 0.26, 10.0, 0.27, 25.4], "500 to 600": [12.4, 0.223, 6.6, 0.25, 10.6], "600 to 700": [7.8, 0.111, 1.7, 0.12, 6.0], "700 to 800": [1.4, 0.025, 0.1, 0.03, 1.6], "800 to 900": [1.6, 0.023, 0.0, 0.03, 3.9], "900 to 1000": [1.2, 0.035, 0.0, 0.03, 3.9], "1000 to 1100": [0.3, 0.03, 0.0, 0.02, 1.2]}}, "dielectric_response": {"method": "Perturbation theory in r²SCAN+rVV10 by our DFT code, on a shifted 2×2×2 mesh, with the ions' part from the harmonic modes at Γ. One soft mode can dominate that part in a cell, so these are medians over every cell.", "known_error": "These weren't themselves checked against measurements. In 356 oxide cells both constants were a median 2% above those of a method in VASP, whose static constant erred by about 25% against measured oxides. That one was 1.6 to 1.8 times too high for five of nine films with much La or Zr, and only 0.4 to 0.6 of the four highest measured constants, those of Nb₂O₅, SrTa₂O₆, LaLuO₃ and a bismuth borate.", "electronic_dielectric_constant": 4.32, "static_dielectric_constant": 15.2, "mean_born_charges_e": {"In": 3.26, "O": -2.11, "Si": 3.31, "Sn": 3.91}}, "notes_on_the_results": {"remarks": ["1 of the 6 melts showed Bragg peaks at first, and ended amorphous only when cooled again, faster."]}, "run_times": ["r²SCAN+rVV10 relaxation, perturbation theory with a field and Allen–Feldman sums in our DFT code, 6 runs (97 to 100 atoms): 623 to 679 s each on 16 vCPUs (AMD EPYC)."]}